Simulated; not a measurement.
{"formula": "C22H30MnN12O8", "space_group": "P-1", "property": "magnetic ordering temperature, exchange couplings and magnons", "method": {"name": "r²SCAN+rVV10 fit to collinear orders' energies, with a classical Monte Carlo", "program": "The DFT code and UppASD 6.0.2", "known_error": "On insulators in our tests, it came within a quarter of the measured ordering temperature for 8 of 17, and was mostly too high."}, "notes": ["These values belong to the calculated collinear order, which may well not be the real one, and another order would have others.", "The couplings are from the energies of collinear orders, with the relaxed crystal held. 12 runs were made, in cells of up to 146 atoms. The k-meshes have 8 to 12 points.", "The remaining notes are on the crystal's structure and ground state.", "Without a U, the gap in r²SCAN+rVV10 of a compound with moments on an open d shell can be several times too narrow.", "r²SCAN+rVV10 can choose the wrong magnetic order, or give one to a crystal that really has none."], "caution": "Some of these results are doubtful; see the notes after them.", "structure": {"cell": {"a": 8.341, "b": 8.873, "c": 9.618, "alpha": 83.92, "beta": 85.41, "gamma": 68.37}, "sites": [["Mn", "1a", 0, 0, 0], ["C", "2i", 0.0587, 0.3573, 0.6355], ["C", "2i", 0.1435, 0.628, 0.9563], ["C", "2i", 0.1903, 0.1997, 0.4332], ["C", "2i", 0.2304, 0.4618, 0.9793], ["C", "2i", 0.287, 0.6805, 0.1287], ["C", "2i", 0.3352, 0.735, 0.4911], ["C", "2i", 0.3508, 0.4049, 0.0824], ["C", "2i", 0.3573, 0.3133, 0.5702], ["C", "2i", 0.3485, 0.1294, 0.3549], ["C", "2i", 0.3797, 0.5161, 0.1587], ["C", "2i", 0.5027, 0.8478, 0.6157], ["O", "2i", 0.031, 0.9898, 0.7709], ["O", "2i", 0.0514, 0.1872, 0.414], ["O", "2i", 0.2162, 0.0774, 0.0069], ["O", "2i", 0.3555, 0.3937, 0.666], ["N", "2i", 0.1701, 0.7362, 0.0297], ["N", "2i", 0.207, 0.2888, 0.5393], ["N", "2i", 0.3747, 0.9287, 0.7029], ["N", "2i", 0.3894, 0.0328, 0.2474], ["N", "2i", 0.4457, 1, 0.7851], ["N", "2i", 0.4965, 0.7555, 0.5135], ["H", "2i", 0.0137, 0.0681, 0.2879], ["H", "2i", 0.0539, 0.6487, 0.4094], ["H", "2i", 0.0425, 0.4821, 0.6501], ["H", "2i", 0.0485, 0.6778, 0.8766], ["H", "2i", 0.0796, 0.2856, 0.7365], ["H", "2i", 0.1532, 0.9647, 0.738], ["H", "2i", 0.2067, 0.379, 0.9162], ["H", "2i", 0.2422, 0.8476, 0.4443], ["H", "2i", 0.2749, 0.053, 0.0964], ["H", "2i", 0.308, 0.0569, 0.9313], ["H", "2i", 0.3073, 0.7717, 0.1845], ["H", "2i", 0.2814, 0.7011, 0.591], ["H", "2i", 0.3635, 0.6387, 0.4218], ["H", "2i", 0.4243, 0.2759, 0.0997], ["H", "2i", 0.4768, 0.4788, 0.2365]], "relaxed_in": "r²SCAN+rVV10", "starting_structure": "a measured one from the Crystallography Open Database"}, "values": {"curie_temperature_K": null}, "ground_state": {"method": "r²SCAN+rVV10", "program": "dft", "energy_above_hull_meV_per_atom": 190, "magnetic_order": "ferromagnetic", "kind_of_order_is_decided_in_this_method": false}, "notes_on_the_results": {"notes": ["The fit is too poor for any of the figures below to be given as a value. Such a misfit comes from couplings of more than two spins, from orbitals that are filled differently in different orders, or from longer couplings than could be fitted.", "They are fitted to E = −Σ J e·e over pairs of unit vectors, so a positive J favours parallel spins. There are 3 couplings, out to 9.6 Å, which take in those of longer bonds. Of the couplings, 2 are too small to tell from none, and taken as none. The fit misses the energies by 0.01 meV per spin, where those energies span 0.03 meV per spin. The spins are Mn 5.0 μB, by the orders' net moments.", "No coupling reaches 0.01 meV, so its spins are as good as free, and there are no values.", "The remaining notes are on the crystal's structure and ground state.", "Its volume ends 8% smaller and its cell's c ends 6% shorter than in the measured structure from which it began. The calculation leaves out thermal and zero-point expansion.", "The magnetic order is undecided, since the lowest states are too close to rank with confidence. The spins lie 8.3 Å or more apart and hardly couple, so they would be paramagnetic at all but the lowest temperatures."]}, "run_times": {"this_property": ["r²SCAN+rVV10 single point, 12 runs (146 atoms, spin-polarised): from 20 s to 48 s (both of those: 12 k-points) on 16 vCPUs, summing to 5.7 min."]}}